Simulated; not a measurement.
{"formula": "HgCdTe2", "space_group": "Cm", "property": "band gap under pressure", "method": {"name": "r²SCAN+rVV10, from cells of slightly less and more volume with the shape and atoms relaxed, at 0 K", "program": "dft", "known_error": "In our tests of r²SCAN on nine mostly stiff crystals without moments, the gap's dE/d ln V was on average 1.0 eV from the measured one and its dE/dP 7 meV per GPa, though a soft crystal's error per GPa can be many times that."}, "notes": ["The remaining notes are on the crystal's structure and ground state.", "The ground state's two gaps alone don't show whether spin–orbit coupling has inverted the bands.", "With spin–orbit coupling a gap in r²SCAN+rVV10 is usually too narrow, unless the bands are inverted, so it needn't be nearer the real one than the gap without."], "caution": "Some of these results are doubtful; see the notes after them.", "values": {"gap_slope_with_pressure_meV_per_GPa": 64.8, "gap_slope_with_log_volume_eV": -2.78, "least_direct_gap_slope_with_log_volume_eV": -2.78, "hydrostatic_bulk_modulus_GPa": 43.0}, "structure": {"cell": {"a": 15.299, "b": 4.614, "c": 7.979, "beta": 100.05}, "sites": [["Hg", "2a", 0, 0, 0], ["Hg", "2a", 0.25, 0, 0.7497], ["Cd", "2a", 0.5001, 0, 0.4996], ["Cd", "2a", 0.7501, 0, 0.2491], ["Te", "2a", 0.1878, 0, 0.0629], ["Te", "2a", 0.4376, 0, 0.812], ["Te", "2a", 0.6872, 0, 0.5613], ["Te", "2a", 0.9374, 0, 0.3134]], "relaxed_in": "r²SCAN+rVV10", "starting_structure": "a calculated one from the Alexandria database"}, "ground_state": {"method": "r²SCAN+rVV10", "program": "dft", "energy_above_hull_meV_per_atom": 5, "band_gap_eV": 0.32, "band_gap_with_spin_orbit_eV": 0.07, "magnetic_order": "none"}, "notes_on_the_results": {"notes": ["With 1% less and more volume (steps of 0.01 in ln V), and the shape and atoms relaxed, the pressure changes by +0.44 and −0.42 GPa, which is a bulk modulus of 43.0 GPa. Each 1% of volume changes a by 0.33%, b by 0.33% and c by 0.34%, and the angles too.", "The r²SCAN+rVV10 gap changes by +28 meV when squeezed and by −28 meV when stretched, so dE/d ln V is −2.78 eV and dE/dP is 64.8 meV per GPa.", "The gap stays direct, so the least direct gap has nearly the same slope.", "Spin–orbit coupling more than halves the gap in r²SCAN+rVV10, so these values, which leave it out, may be far off.", "The remaining notes are on the crystal's structure and ground state.", "In r²SCAN+rVV10, a gap as narrow as this crystal's is often half the real one, or less."]}, "run_times": {"this_property": ["r²SCAN+rVV10 relaxation in a fixed cell, 7 runs (8 atoms, 128 k-points): from 8 s (1 step) to 26 s (5 steps) on 16 vCPUs (AMD EPYC), summing to 2.1 min.", "r²SCAN+rVV10 single point with band energies, 3 runs (8 atoms, 80 k-points): from 9 s (bands at 44 k-points) to 11 s (bands at 49 k-points) on 16 vCPUs (AMD EPYC), summing to 30 s.", "Together these used 41 vCPU-minutes."]}}